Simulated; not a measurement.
{"formula": "Sc12Cu6In", "space_group": "Im-3", "property": "plasma frequency and Fermi velocity", "method": {"name": "r²SCAN", "program": "The DFT code and BoltzTraP2 26.3.1", "known_error": "In our tests on 28 metals, its plasma frequencies missed the measured ones by 13% in the median and were mostly too high, most of all in the magnets Fe and FeSn, at 1.7 and 2.6 times the measured."}, "notes": ["BoltzTraP2 interpolated the bands from 211 irreducible k-points. The sums over the Fermi surface are at 300 K, without spin–orbit coupling. The plasma frequency is Drude's, unscreened. All electrons are taken to have one mean free path λ, which isn't calculated. Correlations that make electrons heavier are left out."], "structure": {"cell": {"a": 9.149}, "sites": [["Sc", "24g", 0, 0.1898, 0.2935], ["Cu", "12e", 0.1291, 0, 0.5], ["In", "2a", 0, 0, 0]], "relaxed_in": "r²SCAN", "starting_structure": "a calculated one from the Alexandria database"}, "values": {"plasma_frequency_eV": 1.7, "rms_fermi_velocity_1e5_m_per_s": 2.24, "resistivity_times_mean_free_path_1e-16_ohm_m2": 43.6}, "ground_state": {"method": "r²SCAN", "program": "dft", "energy_above_hull_meV_per_atom": 31, "magnetic_order": "none"}, "notes_on_the_results": {"notes": ["On their own k-mesh, these sums have 0.45 states per eV and atom at the Fermi level."]}, "run_times": {"this_property": ["r²SCAN single point with band energies, 7 runs (19 atoms, 5×5×5 k-mesh): from 14 s (bands at 18 k-points) to 74 s (bands at 320 k-points) on 16 vCPUs (Intel Xeon), summing to 5.0 min.", "BoltzTraP2, band interpolation and Boltzmann transport, 4 runs (19 atoms, 13 bands): from 5 s (18 irreducible k-points) to 5 s (211 irreducible k-points) on 4 vCPUs, summing to 20 s.", "Together these used 82 vCPU-minutes."]}}